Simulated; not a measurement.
{"what": "The passage of one Ti atom through graphene with a four-atom hole (one C and its three neighbours) whose 6 rim atoms each carry one H.", "series": ["Metals through graphene with a four-atom hole (one C and its three neighbours) whose 6 rim atoms each carry one H (the metal changes)", "Ti through openings in graphene (the opening changes)"], "method": "Plane-wave PAW DFT in our DFT code, with a smooth cutoff about 510 eV, Gaussian smearing of 0.05 eV, a dipole correction and a search for lower electronic states at each minimum and top. Structures, and every value that names no other method, are from r²SCAN+rVV10 on a shifted 2×2 k-mesh, at its own lattice constant. The values of HSE06+rVV10, rev-vdW-DF2, RPBE are single points at those structures, and not their own minima or saddles. HSE06's rVV10 has our DFT code's own fitted damping. RPBE has no dispersion. Each value under energies includes the change that r²SCAN+rVV10 gave on a shifted 4×4 k-mesh. The periodic cell is neutral, with one guest, and the sheet free-standing, with no substrate, metal film or field. Energies are static, with no zero-point or thermal terms, and with collinear spin and no spin–orbit coupling.", "search": "The learned potential PET-MAD-S 1.6 proposed the structures: it dropped the atom on up to ten spots of each face (or of one, where they're alike) and put it at 16 random places in the sheet, all within 3.0 Å of the defect's middle, and relaxed 1 way through, of which 1 had its minima relaxed in DFT. The minima and tops given here were then relaxed in r²SCAN+rVV10, with every atom free and the cell fixed, the tops by a climbing elastic band. The atom was also dropped into the widest channel, and straight over the potential's best landing, in r²SCAN+rVV10 itself. The path is the lowest over all those hops, which may be joined through copies by symmetry. Hops that looked far lower than the highest weren't climbed. No search was made for a path on which one of the sheet's atoms goes on in the guest's place, so a lower route may exist. Bands were split at their relaxed dips, which then count as stops. The landings and the path were chosen on the coarser k-mesh. In choosing the deepest minimum, three more within 0.15 eV of the lowest were also compared on the finer one.", "lab_check": "The barriers are unchecked, as we found no measured one for a metal's passage through a known opening. Against related measurements, mostly on supported sheets or bulk crystals, r²SCAN+rVV10 missed two of our marks. Taking a top under the free atom's energy plus 0.3 eV as passable, it gave 4 of 5 reported outcomes (3 of them inferred with DFT's help), but not the only one that was blocked, Au at bilayer silica. For K on graphene it gave a binding 46% (0.46 eV) stronger, and a height just over 7% lower, than those on graphite, against marks of 25% and 7%. It met our marks on 6 bond lengths in graphene's holes (1.2% off on average; 4 are EXAFS fits of N-doped carbon powders) and on adatoms' sites and magnetism (5 of 6 right, but not Co's site).", "known_errors": "The search can miss a lower path or minimum. A second one, with other random starts and twice the effort, moved 5 of 58 random cases' barriers by over 0.1 eV: one down by 0.4 eV (53%), and four up by 8 to 14%. Another learned potential led DFT to a barrier over 0.1 eV lower in 2 of 27 (by 4 to 5%), and to such a deeper minimum in 1 of 28 (by 7% of its binding). Cells about twice as large moved 10 barriers by 0.05 eV on average (1.5% of their mean, but 45% of the smallest), and their binding energies by up to 7%, though the cases that depend most on the k-mesh weren't among them. In 4 cases VASP, on the same structures, differed by up to 0.02 eV in the barrier (at most 8%) and up to 0.13 eV in the binding energy (29% of that one).", "definitions": "A minimum counts if the guest has pulled none of the sheet's atoms from its place and lies within 3.8 Å of the defect's axis, or else only where no other was found. A landing is the lowest such one that an atom dropped from that side relaxed into, which can lie within the sheet, or at which the proposed paths stopped at over 0.5 Å from the middle on that side, if the way from there has the same top. A barrier is the path's top over that landing, so it leaves out the energy to get away again afterwards. The binding energy is the free atom's and the empty sheet's, less that of the deepest minimum that counts, which needn't lie on the path. A height is over the sheet's middle plane, as that lies about the atom. The solid metal is hcp Ti. Where the atom slides on from such a landing, over humps of under 0.1 eV, to a minimum that still lies over 0.2 Å on its side, that is the landing instead.", "empty_sheet": {"cell": "C68H6", "unstrained_lattice_constant_A": 2.455, "faces_are_alike": true, "widest_straight_channel_radius_to_the_nuclei_A": 1.66, "buckling_A": 1.85, "cell_moment_muB": {"r²SCAN+rVV10": 2.0, "HSE06+rVV10": 2.0, "rev-vdW-DF2": 2.0, "RPBE": 2.0}, "work_function_of_the_upper_face_eV": 4.23, "about": "This is the lowest form that was found from starts near the plain cut. One whose atoms have hopped to other sites could be lower.", "largest_move_as_the_opening_relaxed_A": 1.59}, "free_atom_moment_muB": {"r²SCAN+rVV10": 4.0, "HSE06+rVV10": 2.0, "rev-vdW-DF2": 3.47, "RPBE": 3.67}, "outcome": "From above the atom can stop at a height of 1.2 Å, but a way that never rises more than 0.1 eV above that leads on to a minimum that is 0.10 eV lower, in r²SCAN+rVV10 on the coarser k-mesh. So that minimum is taken as the landing. In r²SCAN+rVV10 the opening holds the atom 1.2 eV more tightly than the perfect sheet does, so getting away costs more than passing.", "energies": {"barrier_from_above_eV": {"r²SCAN+rVV10": 0.19, "HSE06+rVV10": 0.21, "rev-vdW-DF2": 0.19, "RPBE": 0.3}, "binding_energy_eV": {"r²SCAN+rVV10": 2.69, "HSE06+rVV10": 2.62, "rev-vdW-DF2": 3.06, "RPBE": 2.4}, "top_over_the_free_atom_eV": {"r²SCAN+rVV10": -2.5, "HSE06+rVV10": -2.42, "rev-vdW-DF2": -2.87, "RPBE": -2.1}, "deepest_minimum_over_the_solid_metal_eV": {"r²SCAN+rVV10": 2.19}, "top_over_the_solid_metal_eV": {"r²SCAN+rVV10": 2.37}, "deepest_minimum_over_an_adatom_on_the_perfect_sheet_eV": {"r²SCAN+rVV10": -1.19, "HSE06+rVV10": -1.28, "rev-vdW-DF2": -1.29, "RPBE": -1.27}, "top_over_an_adatom_on_the_perfect_sheet_eV": {"r²SCAN+rVV10": -1.0, "HSE06+rVV10": -1.07, "rev-vdW-DF2": -1.1, "RPBE": -0.97}}, "agreement": {"barrier_from_above": "The 4 functionals span 0.11 eV (58% of r²SCAN+rVV10's value), and agree on the sign.", "binding_energy": "The 4 functionals span 0.66 eV (25% of r²SCAN+rVV10's value), and agree on the sign.", "top_over_the_free_atom": "The 4 functionals span 0.77 eV (31% of r²SCAN+rVV10's value), and agree on the sign."}, "landing_from_above": {"height_A": 0.43, "nearest_neighbours_A": {"H": [2.16], "C": [2.19, 2.31, 2.34, 2.45]}, "guest_hirshfeld_moment_muB": 1.83, "guest_bader_charge_e": 1.23, "largest_move_of_a_sheet_atom_A": 1.78, "cell_moment_muB": {"r²SCAN+rVV10": 2.0, "HSE06+rVV10": 2.0, "rev-vdW-DF2": 2.0, "RPBE": 2.0}, "work_function_of_the_upper_face_eV": 4.03}, "top_of_the_path": {"height_A": 0.01, "nearest_neighbours_A": {"H": [2.06, 2.07], "C": [2.17, 2.17]}, "guest_hirshfeld_moment_muB": 1.76, "guest_bader_charge_e": 1.26, "largest_move_of_a_sheet_atom_A": 0.57, "cell_moment_muB": {"r²SCAN+rVV10": 2.0, "HSE06+rVV10": 2.0, "rev-vdW-DF2": 2.0, "RPBE": 2.0}, "work_function_of_the_upper_face_eV": 3.97, "energy_of_bending_the_sheet_alone_eV": 1.02}, "path": {"about": "From above to below, in r²SCAN+rVV10, without the finer mesh. Energies count from the landing from above, and the images' include the smearing's entropy.", "steps": [{"minimum_eV": 0.0, "height_A": 0.43, "nearest_neighbours_A": {"H": [2.16], "C": [2.19, 2.31, 2.34, 2.45]}}, {"hop": "climbed", "top_eV": 0.22, "images_height_A": [0.43, -0.05, 0.01, 0.06, -0.43], "images_eV": [0.0, 0.11, 0.22, 0.1, 0.05], "images_cell_moment_muB": [2.0, 2.0, 2.0, 2.0, 2.0]}, {"minimum_eV": 0.0, "height_A": -0.43, "nearest_neighbours_A": {"H": [2.16], "C": [2.19, 2.31, 2.34, 2.45]}}], "crosses_this_far_from_the_axis_A": 0.6}, "structures": {"about": "Cartesian positions in Å, from r²SCAN+rVV10, of the guest and of 24 of the sheet's atoms about its way.", "cell": [[14.728, 0.0, 0.0], [-7.364, 12.755, 0.0], [0.0, 0.0, 14.0]], "empty": ["C -1.37 2.21 0.92", "C -1.26 3.55 0.54", "C 1.23 -2.29 -0.92", "C 2.45 -2.87 -0.54", "C 2.52 0.05 -0.02", "C 3.68 -0.70 -0.20", "C 1.30 2.16 0.02", "C 2.51 1.45 0.00", "C 1.24 3.54 0.20", "C -3.67 -0.69 0.25", "C -3.65 -2.11 0.00", "C -2.43 -2.83 -0.25", "C -2.55 0.05 0.67", "C -3.72 2.15 0.33", "C -2.54 1.46 0.68", "C 0.00 -4.30 -0.33", "C -1.23 -2.23 -0.67", "C -0.01 -2.93 -0.68", "H -1.23 -1.19 -0.97", "H -1.65 -0.47 0.97", "H -0.54 1.70 1.38", "H 0.41 1.59 -0.18", "H 1.58 -0.44 0.17", "H 1.20 -1.31 -1.38"], "landing_from_above": ["Ti 0.35 -0.60 0.07", "C -1.33 2.20 0.84", "C -1.25 3.55 0.49", "C 1.22 -2.31 -0.99", "C 2.48 -2.90 -0.61", "C 2.47 0.07 -0.65", "C 3.68 -0.70 -0.49", "C 1.30 2.20 -0.31", "C 2.48 1.48 -0.32", "C 1.23 3.55 0.08", "C -3.67 -0.68 0.36", "C -3.65 -2.11 0.15", "C -2.44 -2.82 -0.07", "C -2.54 0.06 0.72", "C -3.72 2.15 0.39", "C -2.52 1.47 0.69", "C 0.01 -4.29 -0.17", "C -1.21 -2.21 -0.50", "C -0.01 -2.94 -0.59", "H -1.33 -1.28 -1.10", "H -1.68 -0.47 1.14", "H -0.45 1.68 1.18", "H 0.39 1.73 -0.69", "H 1.88 -0.11 -1.55", "H 1.19 -1.76 -1.93"], "top_of_the_path": ["Ti -0.48 -0.28 0.01", "C -1.35 2.17 0.85", "C -1.24 3.55 0.48", "C 1.20 -2.26 -0.85", "C 2.45 -2.85 -0.49", "C 2.55 0.07 -0.04", "C 3.70 -0.69 -0.23", "C 1.34 2.18 0.00", "C 2.53 1.46 -0.02", "C 1.25 3.55 0.20", "C -3.70 -0.72 0.22", "C -3.68 -2.13 0.01", "C -2.47 -2.84 -0.20", "C -2.53 0.00 0.65", "C -3.69 2.13 0.24", "C -2.51 1.44 0.63", "C 0.00 -4.27 -0.23", "C -1.27 -2.19 -0.63", "C -0.01 -2.90 -0.62", "H -1.41 -1.43 -1.44", "H -1.94 -0.51 1.45", "H -0.53 1.72 1.41", "H 0.43 1.68 -0.33", "H 1.66 -0.47 0.27", "H 1.22 -1.33 -1.43"]}, "run_times": ["relaxation with r²SCAN+rVV10 in our DFT code (2 atoms): 4 s on 8 vCPUs (AMD EPYC).", "starting structures, relaxed by the learned potential PET-MAD-S 1.6 (74 atoms): 132 s on 4 vCPUs (AMD EPYC).", "r²SCAN+rVV10 relaxations in our DFT code, with searches for lower electronic states, 20 runs (74 to 75 atoms): 237 to 1,521 s each on 16 vCPUs (AMD EPYC, Intel Xeon).", "a search for resting places and paths, by the learned potential PET-MAD-S 1.6 (75 atoms): 321 s on 8 vCPUs (AMD EPYC).", "r²SCAN+rVV10 climbing elastic band in our DFT code, with a search for lower electronic states at its top, 5 runs (75 atoms): 786 to 2,305 s each on 16 vCPUs (AMD EPYC, Intel Xeon, Intel Xeon 6975P-C).", "single points in our DFT code, with searches for lower electronic states, by r²SCAN+rVV10, rev-vdW-DF2, RPBE, 7 runs (1 to 75 atoms): 282 to 990 s each on 16 vCPUs (AMD EPYC, Intel Xeon 6975P-C).", "HSE06+rVV10 single point in our DFT code, started from r²SCAN+rVV10's, with searches for lower electronic states, 2 runs (74 to 75 atoms): 47 to 48 s each on one H200.", "HSE06+rVV10 single point in our DFT code, started from r²SCAN+rVV10's, with searches for lower electronic states, 2 runs (1 to 75 atoms): 19 to 49 s each on one H100.", "single points in our DFT code, with searches for lower electronic states, by r²SCAN+rVV10 (74 atoms): 200 s on 16 vCPUs (Intel Xeon 6975P-C).", "r²SCAN+rVV10 single points of the free atom in our DFT code, from 2 starts of its spin, with searches for lower electronic states (1 atoms): 123 s on 8 vCPUs (AMD EPYC).", "rev-vdW-DF2 single points of the free atom in our DFT code, from 2 starts of its spin, with searches for lower electronic states (1 atoms): 105 s on 8 vCPUs (Intel Xeon).", "RPBE single points of the free atom in our DFT code, from 2 starts of its spin, with searches for lower electronic states (1 atoms): 50 s on 8 vCPUs (AMD EPYC).", "HSE06+rVV10 single points of the free atom in our DFT code, from 2 starts of its spin, with searches for lower electronic states (1 atoms): 210 s on 8 vCPUs (AMD EPYC).", "r²SCAN+rVV10 relaxation of the solid metal in our DFT code (2 atoms): 12 s on 8 vCPUs (AMD EPYC)."]}